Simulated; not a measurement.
{"formula": "Fe2(SO4)3", "space_group": "P2_1/c", "property": "a calculation that gave no result", "of": {"calculation": "magnetocrystalline anisotropy", "settings": {"functional": "r2SCAN", "self-consistent": false}}, "method": {"name": "magnetocrystalline anisotropy, for the crystal as relaxed in r²SCAN+U (U = 2.5 eV on Fe)", "program": "dft"}, "notes": ["The remaining notes are on the crystal's structure and ground state.", "In our tests on oxides, the gap in r²SCAN with a U missed measured ones by 0.5 eV on average, and was about as often too wide as too narrow.", "r²SCAN+U can choose the wrong magnetic order, or give one to a crystal that really has none."], "caution": "The crystal's structure or ground state is in some doubt; see the notes after the results.", "structure": {"cell": {"a": 8.328, "b": 8.586, "c": 14.247, "beta": 124.97}, "sites": [["Fe", "4e", 0.1323, 0.0338, 0.3835], ["Fe", "4e", 0.3683, 0.0344, 0.1152], ["S", "4e", 0.0364, 0.6159, 0.6453], ["S", "4e", 0.2552, 0.1197, 0.6511], ["S", "4e", 0.4567, 0.7477, 0.9946], ["O", "4e", 0.0343, 0.7269, 0.1859], ["O", "4e", 0.1077, 0.5029, 0.7388], ["O", "4e", 0.1177, 0.0814, 0.6811], ["O", "4e", 0.1633, 0.0898, 0.529], ["O", "4e", 0.1651, 0.0735, 0.9496], ["O", "4e", 0.1685, 0.6121, 0.6074], ["O", "4e", 0.2666, 0.6724, 0.9485], ["O", "4e", 0.3023, 0.213, 0.1758], ["O", "4e", 0.3843, 0.1343, 0.4382], ["O", "4e", 0.4336, 0.0235, 0.7194], ["O", "4e", 0.4594, 0.6902, 0.3989], ["O", "4e", 0.4853, 0.627, 0.5734]], "relaxed_in": "r²SCAN+U (U = 2.5 eV on Fe)", "starting_structure": "a measured one from the Crystallography Open Database"}, "ground_state": {"method": "r²SCAN+U", "program": "dft", "energy_above_hull_meV_per_atom": 0, "magnetic_order": "ferrimagnetic"}, "notes_on_the_results": {"notes": ["The anisotropy is not settled, since spin–orbit coupling cants the spins or mixes the levels too strongly for second variation to hold. Second variation gives K = 0.089 MJ/m³, which isn't given as a value. Spin–orbit coupling is added to the collinear state by second variation. In r²SCAN the spin moments within atomic spheres are Fe1 3.97, Fe2 −3.96, O1 0.05, O2 0.07, O3 0.07, O4 0.06, O5 −0.07, O6 −0.06, O7 0.06, O8 −0.07, O9 0.07, O10 −0.07, O11 −0.06, O12 −0.06 μB. This calculation leaves out the U, so its moments and gap differ from the ground state's. Without spin–orbit coupling, and on a rough k-mesh, the gap is about 2.0 eV. The finest k-mesh has 96 points, with 433 empty bands and a smearing of 0.05 eV.", "The remaining notes are on the crystal's structure and ground state.", "Its volume ends 6% larger than in the measured structure from which it began, which is beyond the usual error.", "Its opposed Fe moments are equal, as in an antiferromagnet, and it counts as ferrimagnetic only because no symmetry relates their sites."]}, "run_times": {"this_calculation": ["r²SCAN single point with force-theorem magnetic anisotropy, 2 runs (68 atoms, 12 k-points, spin-polarised): 2.4 min and 14 min (96-point k-mesh for the non-self-consistent bands) on 16 vCPUs (AMD EPYC).", "pymatgen, Ewald sums of magnetic dipoles: 1 s on 4 vCPUs (AMD EPYC).", "Together these used 4.4 vCPU-hours."]}}